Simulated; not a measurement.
{"formula": "InAsSe", "space_group": "Pnma", "property": "Seebeck coefficient against doping and temperature", "of": {"carriers": "holes"}, "method": {"name": "Boltzmann equation at a constant relaxation time, on HSE06's bands with spin–orbit coupling, as our own script fitted them to its levels and r²SCAN's", "program": "The DFT code and BoltzTraP2 26.3.1", "known_error": "In our tests on 16 doped crystals with gaps under 1 eV in r²SCAN, it missed 66 measured coefficients by 20 μV/K in the median, and nine in ten by under 70. Our checks add no k-points between the lines that a note describes, so a value can occasionally be off by several times what they show, above all where many bands cross near an edge, as in a supercell."}, "notes": ["Each mass is that of one parabolic band with as many holes and the same conductivity or Seebeck coefficient.", "The values without an axis are for grains of all orientations side by side.", "While one sign of carrier conducts, the coefficient depends on how the relaxation time changes with energy, and not on its length. The second set of values has scattering in proportion to the density of states, which in doped crystals missed measurements by more, nearly always falling short, and sometimes had the wrong sign.", "The highest power factor is sought among the dopings of 10¹⁷ to 10²¹ per cm³ that give the coefficient the carriers' own sign, and leave the Fermi level within 0.5 eV of the gap.", "Doping only moves the Fermi level in the static crystal's bands, which is crude at 10²¹ per cm³. Phonon drag and polarons are left out, and whether the crystal can be so doped or so heated isn't calculated."], "caution": "The crystal's structure or ground state is in some doubt; see the notes after the results.", "values": {"net_doping_per_cm3": [1e+18, 1e+19, 1e+20, 1e+21], "seebeck_coefficient_microvolt_per_K": {"300 K": [513, 319, 157, 49], "600 K": [633, 435, 246, 84], "900 K": [677, 488, 293, 111]}, "seebeck_coefficient_with_scattering_by_density_of_states_microvolt_per_K": {"300 K": [434, 240, 73, 41], "600 K": [546, 349, 166, 60], "900 K": [557, 418, 228, 80]}, "seebeck_coefficient_by_axis_microvolt_per_K": {"a": {"300 K": [null, null, null, 61], "600 K": [null, null, null, 91], "900 K": [null, null, null, 111]}, "b": {"300 K": [null, null, 180, 64], "600 K": [664, 467, 277, 107], "900 K": [705, 520, 324, 137]}, "c": {"300 K": [506, 312, 147, 30], "600 K": [611, 414, 224, 54], "900 K": [652, 459, 263, 76]}}, "conductivity_over_relaxation_time_1e18_per_ohm_m_s": {"300 K": [0.051, 0.5, 4.5, 31], "600 K": [0.039, 0.39, 3.7, 28], "900 K": [0.033, 0.33, 3.2, 26]}, "conductivity_over_relaxation_time_by_axis_1e18_per_ohm_m_s": {"a": {"300 K": [null, null, null, 8.7], "600 K": [null, null, null, 8.1], "900 K": [null, null, null, 7.2]}, "b": {"300 K": [null, null, 4.4, 43], "600 K": [0.044, 0.44, 4.3, 42], "900 K": [0.043, 0.42, 4.2, 41]}, "c": {"300 K": [0.092, 0.9, 7.8, 40], "600 K": [0.064, 0.63, 5.8, 35], "900 K": [0.047, 0.47, 4.5, 29]}}, "undoped_seebeck_coefficient_microvolt_per_K": {"600 K": -586, "900 K": -428}, "undoped_seebeck_coefficient_with_scattering_by_density_of_states_microvolt_per_K": {"600 K": -993, "900 K": -683}, "undoped_seebeck_coefficient_by_axis_microvolt_per_K": {"a": {"600 K": null, "900 K": null}, "b": {"600 K": -753, "900 K": -517}, "c": {"600 K": null, "900 K": -272}}, "undoped_conductivity_over_relaxation_time_1e18_per_ohm_m_s": {"600 K": 6.1e-05, "900 K": 0.0058}, "undoped_conductivity_over_relaxation_time_by_axis_1e18_per_ohm_m_s": {"a": {"600 K": null, "900 K": null}, "b": {"600 K": 9.7e-05, "900 K": 0.0097}, "c": {"600 K": 6.8e-05, "900 K": 0.0059}}, "undoped_carriers_of_each_sign_per_cm3": {"600 K": 350000000000000.0, "900 K": 3.7e+16}, "fermi_level_below_the_valence_band_top_eV": {"300 K": [-0.09, -0.02, 0.05, 0.2], "600 K": [-0.24, -0.12, 0.0, 0.19], "900 K": [-0.43, -0.25, -0.06, 0.17]}, "conductivity_mass_in_electron_masses": {"300 K": [0.56, 0.56, 0.63, 0.92], "600 K": [0.72, 0.72, 0.76, 0.99], "900 K": [0.86, 0.86, 0.89, 1.1]}, "seebeck_mass_in_electron_masses": {"300 K": [1.2, 1.2, 1.4, 1.6], "600 K": [1.5, 1.5, 1.5, 1.5], "900 K": [1.5, 1.5, 1.5, 1.4]}, "highest_power_factor_over_relaxation_time_1e10_W_per_m_K2_s": {"300 K": 12, "600 K": 28, "900 K": 39}, "doping_at_that_power_factor_per_cm3": {"300 K": 3e+20, "600 K": 3e+20, "900 K": 4e+20}, "seebeck_coefficient_at_that_power_factor_microvolt_per_K": {"300 K": 109, "600 K": 157, "900 K": 173}, "gap_of_these_bands_eV": 1.22}, "structure": {"cell": {"a": 7.496, "b": 3.895, "c": 11.003}, "sites": [["In", "4c", 0.1605, 0.25, 0.0845], ["As", "4c", 0.0074, 0.25, 0.4242], ["Se", "4c", 0.0491, 0.25, 0.8461]], "relaxed_in": "r²SCAN+rVV10", "starting_structure": "a calculated one from the Alexandria database"}, "ground_state": {"method": "r²SCAN+rVV10", "program": "dft", "energy_above_hull_meV_per_atom": 41, "magnetic_order": "none"}, "notes_on_the_results": {"notes": ["The bands are r²SCAN's, corrected by a fit to HSE06's own levels at 38 k-points. Near the edges the fit misses a point that is left out of it by about 2 meV, on average.", "The bands have a gap of 1.22 eV, against a gap of 0.93 eV in r²SCAN with spin–orbit coupling.", "Within 0.3 eV of their top, the valence bands have maxima at the zone-boundary point k = (0, 0, 0.5) (one valley, shared by 2 bands). Here k is in the reciprocal axes of the conventional cell. Valleys with a barrier of under 15 meV between them count as one. Where two bands cross, the interpolation can make the crossing look like a valley.", "The sums count the calculated bands' states within 1.2 eV of the band edges, with BoltzTraP2's limit on the Fermi function's argument (fd._FD_XMAX) set to 60. For the second set, our script finds the mean squared velocity at each energy in bins of 0.005 meV, on up to eight randomly shifted k-meshes.", "BoltzTraP2 interpolated the bands from 986 k-points that symmetry leaves distinct, and misses further points near the edges by about 2 meV. The crystal's lattice planes lie up to 11.0 Å apart, so each k-point near a band edge was put on a line of 16 across the zone, at right angles to those planes. As a check, the sums were repeated with lines of half as many, and with a Fourier series that is smoother from one line to the next, each time with other random shifts. That changes the given tables of Seebeck coefficients and conductivities by 5% or less, with a coefficient's size taken as at least 86 μV/K and at most 500. Any that it changes by over 5%, or doesn't give, is null, as is an axis's coefficient wherever its conductivity is. So is any mass or power factor that rests on one, or itself changes by over 10%, or whose best doping isn't settled.", "At 900 K and light doping, the undoped crystal's own electrons and holes shrink the second set's values. Those values then hang on the gap.", "The undoped values hang on the gap, and the coefficient above all on the assumption that electrons and holes have the same relaxation time. At 600 and 900 K they hold only for a perfect crystal, since a real one's defects can outnumber so few carriers. At 300 K so few carriers cross the gap that they aren't given.", "The remaining notes are on the crystal's structure and ground state.", "At its size, the gap in r²SCAN+rVV10 is typically 20 to 40% too narrow, by our tests, and can be under half the real one."]}, "run_times": {"this_property": ["r²SCAN single point, 2 runs (12 atoms): 6 s (30 k-points) and 15 s (120 k-points) on 4 vCPUs (AMD EPYC).", "r²SCAN single point with band energies (12 atoms, 30 k-points, bands at 67 k-points): 8 s on 16 vCPUs (AMD EPYC).", "r²SCAN single point with band energies, 3 runs (12 atoms, 30 k-points): from 7 s (bands at 7 k-points) to 10 s (bands at 17 k-points) on 4 vCPUs (AMD EPYC), summing to 25 s.", "r²SCAN+SOC single point with band energies, 16 runs (12 atoms, 30 k-points): from 14 s (bands at 8 k-points) to 2.6 min (bands at 85 k-points) on 16 vCPUs, summing to 15 min.", "Gaussian-process model of a hybrid's correction to the bands, 3 runs: 2 s each on 4 vCPUs (AMD EPYC), summing to 6 s.", "HSE06+SOC single point with band energies, 4 runs (12 atoms, 18 k-points, light settings): from 91 s (bands at 6 k-points) to 2.5 min (bands at 9 k-points) on 32 vCPUs, summing to 7.8 min.", "BoltzTraP2, band interpolation and Boltzmann transport, 3 runs (12 atoms, 9 bands): from 21 s to 30 s (both of those: 986 irreducible k-points) on 4 vCPUs (AMD EPYC), summing to 77 s.", "BoltzTraP2, band interpolation and search for valleys (12 atoms, 9 bands, 309 irreducible k-points): 7 s on 4 vCPUs (AMD EPYC).", "Together these used 8.3 vCPU-hours."]}}